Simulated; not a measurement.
{"formula": "CuAsS2", "space_group": "Pnma", "property": "relaxed structure and formation energy", "method": {"name": "r²SCAN+rVV10", "program": "dft", "known_error": "On layered crystals in our tests, it missed measured formation enthalpies by 0.08 eV per atom and volumes by 1.9% on average. Its competing phases and elements may have used any of our builds. Put on one zero, their energies agreed within 0.13 meV per atom in nine of ten, but about one magnetic run in fifty ended in another state."}, "notes": ["A learned potential took the relaxation's first steps, and DFT finished it. No distortion of lower symmetry was looked for, except any that an order of spins or orbitals brings, so the crystal may be unstable against one.", "The hull is built from a list of measured and predicted phases of these elements, in the same method. Most of those were relaxed by a learned potential and then loosely by DFT, which in a few left the potential's cell as it was.", "In our tests the cohesive energies of 22 transition metals missed by 0.4 eV per atom on average, and a compound carries its elements' errors in proportion.", "A label such as S1 counts that element's sites, in the structure's order.", "The formation energy is relative to fcc Cu, grey As and orthorhombic S₈.", "r²SCAN+rVV10 puts Cu's and Ag's filled d levels too high, so such a compound's gap is typically 0.6 to 1.1 eV too narrow, and can close."], "caution": "Some of these results are doubtful; see the notes after them.", "structure": {"cell": {"a": 5.885, "b": 3.595, "c": 14.305}, "sites": [["Cu", "4c", 0.2448, 0.25, 0.1765], ["As", "4c", 0.2477, 0.25, 0.9298], ["S", "4c", 0.1208, 0.25, 0.5969], ["S", "4c", 0.3635, 0.25, 0.3265]], "relaxed_in": "r²SCAN+rVV10", "before_relaxation": {"source": "a calculated one from the Alexandria database", "space_group": "Pnma", "cell": {"a": 5.984, "b": 3.651, "c": 14.461}, "sites": [["Cu", "4c", 0.2231, 0.25, 0.1727], ["As", "4c", 0.2656, 0.25, 0.9275], ["S", "4c", 0.1403, 0.25, 0.594], ["S", "4c", 0.3427, 0.25, 0.324]]}}, "values": {"formation_energy_eV_per_atom": -0.23, "energy_above_hull_meV_per_atom": 47, "cohesive_energy_eV_per_atom": 3.57, "band_gap_eV": 0.49, "gap_is_direct": false, "least_direct_gap_eV": 0.52, "density_g_per_cm3": 4.45, "volume_Å3_per_atom": 18.92, "magnetic_order": "none", "dimensions_of_bonding": 2, "is_polar": false, "nearest_neighbours_Å": {"As–S": 2.23, "Cu–S": 2.24}, "neighbours": {"Cu": "4 S (1 at 2.24, 1 at 2.26 and 2 at 2.27 Å) [CuS₄ tetrahedron, angles 105 to 112°]", "As": "3 S (1 at 2.23 and 2 at 2.42 Å) [AsS₃ trigonal pyramid]", "S1": "1 As at 2.23 Å and 2 Cu at 2.27 Å", "S2": "2 Cu at 2.24 and 2.26 Å and 2 As at 2.42 Å"}, "shortest_distances_of_other_pairs_Å": {"Cu–Cu": 3.59}, "lowest_mixture_of_other_formulas": [{"formula": "Cu9As4S12", "space_group": "R3", "share_of_atoms": 0.694, "formation_energy_eV_per_atom": -0.325, "structure_is_by_analogy": true}, {"formula": "As4S4", "space_group": "P2_1/c", "share_of_atoms": 0.167, "formation_energy_eV_per_atom": -0.163, "structure_is_from": "the Materials Project"}, {"formula": "As2S3", "space_group": "P2_1/c", "share_of_atoms": 0.139, "formation_energy_eV_per_atom": -0.172, "structure_is_from": "the Materials Project"}], "energy_above_that_mixture_meV_per_atom": 47}, "notes_on_the_results": {"notes": ["With a gap as narrow as this crystal's, r²SCAN+rVV10 can put the wrong valley lowest, as it does in Ge.", "Through its 4 S, Cu shares corners with 4 Cu (Cu–S–Cu 105 to 107°) and 6 As. Through its 3 S, As shares corners with 6 Cu and 2 As (As–S–As 96°).", "The strongest bonds, judged by their lengths, form layers, and the shortest contact between those is As–S at 3.09 Å.", "Learned potentials relaxed some other structures of this formula and put them higher, and DFT didn't calculate them. The nearest is in space group R-3, and is estimated to lie about 60 meV per atom higher.", "The relaxed crystal is itself among the listed phases, one built by analogy with a form of CuSbS₂.", "No moments survive from a start with parallel spins.", "The band gap is indirect, from a point near k = (0.06, 0, 0) to a point near k = (0.24, 0, 0). At their nearest, the two edges' k-points lie 0.18 Å⁻¹ apart. The least direct gap lies at a point near k = (0.17, 0, 0). Here k is in the reciprocal axes of the conventional cell."]}, "run_times": {"relaxation_and_ground_state": ["The learned potential PET-MAD, first guess at the structure, which DFT may not use (16 atoms): 12 s on 4 vCPUs (Intel Xeon).", "r²SCAN+rVV10 single point, 2 runs (16 atoms): 23 s (30 k-points, spin-polarised) and 24 s (128 k-points) on 4 vCPUs (AMD EPYC).", "r²SCAN+rVV10 relaxation, 2 runs (16 atoms): 13 s (140 k-points, 2 steps) and 25 s (72 k-points, 10 steps) on 16 vCPUs (AMD EPYC).", "r²SCAN+rVV10 single point with band energies, 3 runs (16 atoms, 84 k-points): from 10 s (bands at 38 k-points) to 18 s (bands at 108 k-points) on 16 vCPUs (AMD EPYC), summing to 39 s.", "Together these used 24 vCPU-minutes."]}}